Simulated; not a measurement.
{"fragment": "BF", "formula": "BF", "face": "Ir(100)", "about": "Part of a network of reactions for the thermal atomic layer deposition of Ir on itself. The slab was cut from the crystal at rev-vdW-DF2's lattice (a = 3.859 Å), and is 7.7 Å thick, with its lowest 60% of atoms held. In rev-vdW-DF2 its surface energy is 22% above that of the lowest face that was tried, (111). In rev-vdW-DF2's tests of this slab with Cl, CO and an adatom, a finer k-mesh than the energies' moved an energy of adsorption by up to 0.009 eV (0.5%), a wider cell (where the site was the same) by 0.02 eV (0.9%), and more held layers by 0.06 eV (3.3%), where the percentages are of those energies' mean size. This face is as it was cut. A real clean Ir(100) takes on a denser, nearly hexagonal top layer, which many adsorbates undo, and which wasn't calculated.", "method": "Plane-wave PAW DFT. rev-vdW-DF2 made the structures and vibrations, from starts that learned potentials proposed, and r²SCAN+rVV10, optB88-vdW and RPBE are single points on those structures. optB88-vdW is close kin to rev-vdW-DF2, so their agreement shows little, and RPBE has no dispersion, so it binds large fragments too weakly. A star marks what is adsorbed. Each fragment is alone in its cell on a clean face, where a film that grows is crowded and rough. Energies are electronic, with no zero-point energy unless they say so. The slab is Ir80, with its lowest 48 atoms held, in a cell of 1.19 nm² by 22.5 Å, with a dipole correction. Its k-mesh is 2×2 shifted for structures and 3×3 shifted for energies, which are extrapolated from a Gaussian smearing of 0.2 eV. Each energy had a search for lower electronic states. rev-vdW-DF2's also tested for a magnet, and the other methods have spin only where it found one. Free molecules and solids were relaxed in rev-vdW-DF2 too, in cells and meshes of their own, and each method has one cutoff for them and the slab. Atoms count as bonded within 1.22 times the sum of their covalent radii plus 0.1 Å, and hollows of different stacking aren't told apart. Wavenumbers are with the slab held still, so by the reduced mass the stretch of a bond to one of its atoms is too low, by up to about half where that atom is much the lighter.", "search": "The learned potential PET-MAD relaxed 40 starts, which were made by docking it at random sites. It then tried 16 changes to the lowest. Another learned potential relaxed 48 more starts. DFT relaxed 2 of the proposed structures.", "known_errors": ["Against 9 binding energies of H, O and small molecules on Ru, Rh and Ir, derived from measurements, the mean absolute error was 0.33 eV (29% of the mean size) in rev-vdW-DF2, 0.49 (43%) in r²SCAN+rVV10, 0.33 (29%) in optB88-vdW and 0.29 (25%) in RPBE. In rev-vdW-DF2, all of them were too strong. RPBE's error is mostly that of NH₃ and two alkanes, which it binds too weakly or not at all. In rev-vdW-DF2, 7 differences between them of over 0.2 eV (0.61 on average) were 25% off, and 100% had the right sign. So rev-vdW-DF2 missed our pass mark (0.2 eV and 25%, with differences under 50% off and 85% right in sign). Trends between faces are barely tested. No measured case had a halogen, a precursor or a large ligand, or was on Mo or a compound.", "A random 75 early fragments were searched again, about three times as hard and from another seed. In rev-vdW-DF2 that found a state over 0.1 eV lower (3% of a mean formation energy) in 6 of them, by at most 0.8 eV. The larger ones among them had had about 50 to 65 starts on PET-MAD, where later ones have 112."], "formation_energy_eV": {"reaction": "BH3(g) + HF(g) → BF* + 2 H2(g)", "rev-vdW-DF2": -3.67, "r²SCAN+rVV10": -3.91, "optB88-vdW": -3.55, "RPBE": -3.23, "range": "0.68 eV, 19% of their mean size (0.36 eV without RPBE)", "signs": "agree"}, "in_rev-vdW-DF2": {"bonded": "B to 4 Ir", "bonds_to_the_slab_Å": {"B1–Ir(s)": [2.27, 2.27, 2.27, 2.27]}, "own_bonds_Å": {"B1–F2": 1.33}, "bader_charge_e": 0.11, "bader_charges_e": {"B1": 0.94, "F2": -0.82}, "work_function_eV": {"clean": 5.81, "with_it": 6.01}, "d_band_centre_of_the_bonded_atoms_when_clean_eV": -2.02, "largest_move_of_a_slab_atom_Å": 0.04, "wavenumbers_cm-1": "149 149 301 335 335 1189", "structure_Å": "B1 0.00 0.00 1.25; F2 0.00 0.00 2.59; Ir(s) 1.35 -1.35 0.03; Ir(s) 1.35 1.35 0.03; Ir(s) -1.35 -1.35 0.03; Ir(s) -1.35 1.35 0.03"}, "run_times": ["a search for a fragment's poses with the learned potential PET-MAD (82 atoms): 163 s on 16 vCPUs (Intel Xeon).", "relaxations with a learned potential, and not DFT (82 atoms): 8 s on one shared H100.", "rev-vdW-DF2 relaxation of a slab, 3 runs (80 to 82 atoms): 58 to 322 s each on 16 vCPUs (AMD EPYC, Intel Xeon).", "rev-vdW-DF2 single point on a slab, with a search for lower electronic states, 3 runs (80 to 82 atoms): 42 to 414 s each on 16 vCPUs (AMD EPYC).", "r²SCAN+rVV10 single point on a slab, with a search for lower electronic states, 2 runs (80 to 82 atoms): 184 to 710 s each on 16 vCPUs (AMD EPYC, Intel Xeon).", "optB88-vdW single point on a slab, with a search for lower electronic states, 2 runs (80 to 82 atoms): 98 to 99 s each on 16 vCPUs (Intel Xeon).", "RPBE single point on a slab, with a search for lower electronic states, 2 runs (80 to 82 atoms): 42 to 84 s each on 16 vCPUs (AMD EPYC, Intel Xeon).", "rev-vdW-DF2 force constants of an adsorbate by finite differences in the DFT code (82 atoms): 301 s on 16 vCPUs (AMD EPYC)."]}